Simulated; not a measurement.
{"formula": "Zr5GaSn3", "space_group": "P6_3/mcm", "property": "pair of antisites", "of": {"defect": "Ga and Sn on each other's sites", "charge": 0}, "method": {"name": "r²SCAN supercell, relaxed in a fixed cell", "program": "dft", "known_error": "It wasn't checked against measurement; in our tests larger cells changed it by up to 0.52 eV, and may change it by more where the two atoms aren't neighbours or leave their sites."}, "notes": ["Two nearby atoms of unlike elements, from among Ga, Sn and Zr, were exchanged in a supercell of 54 atoms that repeats every 10.5 Å, and all atoms were relaxed in the fixed cell.", "An element's sites are numbered in the order in which the structure lists them.", "The values leave out spin–orbit coupling."], "structure": {"cell": {"a": 8.697, "c": 5.892}, "sites": [["Zr", "4d", "1/3", "2/3", 0], ["Zr", "6g", 0.2647, 0, 0.25], ["Ga", "2b", 0, 0, 0], ["Sn", "6g", 0.6111, 0, 0.25]], "relaxed_in": "r²SCAN", "starting_structure": "a measured one from the Crystallography Open Database"}, "values": {"energy_to_exchange_two_nearby_atoms_eV": 1.13}, "ground_state": {"method": "r²SCAN", "program": "dft", "energy_above_hull_meV_per_atom": 0, "magnetic_order": "none"}, "notes_on_the_results": {"notes": ["The cheapest pair is Ga–Sn (3.69 Å), whose exchange takes 1.13 eV.", "The mean distance to the atoms that were nearest to each site goes from 2.79 to 2.86 Å with Sn on Ga's site (6 Zr and 2 Ga, which end at 2.82 to 2.98 Å) and from 3.06 to 3.01 Å with Ga on Sn's site (9 Zr, which end at 2.93 to 3.17 Å).", "A learned potential (PET-OMat) gave DFT its first guess, and found no other low minimum by pushing the atoms around this pair, leaving aside any in which it goes back. Further pairs were relaxed only with that potential, which puts Ga–Zr2 (2.73 Å), Sn–Zr1 (3.07 Å), Sn–Zr2 (2.99 Å) and 3 more higher, though it can misrank them."]}, "run_times": {"this_property": ["The learned potential PET-OMat, relaxations of a supercell with an antisite pair (54 atoms, 7 defect positions): 31 s on 16 vCPUs (AMD EPYC).", "r²SCAN relaxation in a fixed cell, 2 runs (54 atoms, 3×3×3 k-mesh, 4 steps): 83 to 87 s each on 16 vCPUs (Intel Xeon).", "r²SCAN single point, 4 runs: from 28 s (18 atoms, 384 k-points) to 2.7 min (54 atoms, 3×3×3 k-mesh, spin-polarised) on 16 vCPUs (Intel Xeon), summing to 8.5 min.", "r²SCAN single point (18 atoms, 81 k-points): 21 s on 4 vCPUs (Intel Xeon).", "Together these used 3.2 vCPU-hours.", "Its runs, timed or not, include those on the perfect crystal."]}}